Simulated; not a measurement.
{"formula": "Sn(HF2)F3", "space_group": "C2/c", "property": "Mössbauer parameters", "of": {"nucleus": "119Sn"}, "method": {"name": "r²SCAN+rVV10", "program": "dft", "known_error": "In our tests its isomer shifts missed 27 measured ones by 0.12 mm/s on average, and its splittings were typically a quarter off, and too large for tin(II)."}, "notes": ["The parameters are for atoms at rest. Velocities are for the γ ray of 23.87 keV. The splitting has the sign of eQVzz, for the excited level's tabulated quadrupole moment Q of −132 mb (Stone, IAEA, INDC(NDS)-0833, 2021).", "The isomer shift is against CaSnO₃ or SnO₂, from the density at the nucleus by a straight line that is fitted to the measured shifts of 27 sites. How well it ranks similar crystals hasn't been tested.", "Spin–orbit coupling is left out, which can move the gradients at and beside Sn. In our tests it moved some heavy elements' by next to nothing, and Bi's in Bi₂Se₃ by over half.", "The remaining notes are on the crystal's structure and ground state.", "The gap of a halide in r²SCAN+rVV10 is typically 25 to 35% too narrow, by our tests."], "values": {"sites": {"Sn": {"isomer_shift_mm_per_s": -0.13, "quadrupole_splitting_mm_per_s": 2.09, "Vzz_1e21_V_per_m2": -24.3, "asymmetry": 0.48, "Vzz_axis": "towards a neighbouring F"}}}, "structure": {"cell": {"a": 9.324, "b": 5.517, "c": 7.697, "beta": 121.61}, "sites": [["Sn", "4a", 0, 0, 0], ["H", "4e", 0, 0.3424, 0.25], ["F", "4e", 0, 0.868, 0.25], ["F", "8f", 0.0555, 0.3232, 0.4215], ["F", "8f", 0.2311, 0.0762, 0.1676]], "relaxed_in": "r²SCAN+rVV10", "starting_structure": "a calculated one from the Alexandria database"}, "ground_state": {"method": "r²SCAN+rVV10", "program": "dft", "energy_above_hull_meV_per_atom": 46, "magnetic_order": "none"}, "notes_on_the_results": {"notes": ["By Löwdin's projections, Sn's valence shell holds 0.73 s and 1.17 p electrons, of which the p orbital along the axis of Vzz holds 0.39 electrons, and the two across it 0.39 each on average. These counts move charge from anions to cations, so they compare only between sites with like neighbours, and to about 0.03 electron. In our tests an imbalance of under 0.2 electron followed the gradient poorly. In a few test crystals an s electron was worth about +3.6 mm/s of shift, and a p electron −0.4."]}, "run_times": {"this_property": ["r²SCAN+rVV10 single point with electric field gradients (14 atoms, 240 k-points): 9 s on 16 vCPUs (Intel Xeon).", "r²SCAN+rVV10 single point (14 atoms, 240 k-points): 14 s on 16 vCPUs (Intel Xeon).", "Together these used 6.1 vCPU-minutes."]}}